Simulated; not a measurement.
{"formula": "SrMgPt2Ga2", "space_group": "P-3m1", "property": "electric field gradients and quadrupole couplings", "method": {"name": "r²SCAN", "program": "dft", "known_error": "These runs use's own PAW data, which differ from the ground state's."}, "notes": ["The gradients are for atoms at rest. Vzz is the tensor's principal value of largest size. A coupling is the size of eQVzz/h, for the isotope's tabulated quadrupole moment Q (Stone, IAEA, INDC(NDS)-0833, 2021).", "Spin–orbit coupling is left out, which can move the gradients at and beside Pt. In our tests it moved some heavy elements' by next to nothing, and Bi's in Bi₂Se₃ by over half.", "We haven't compared a gradient at Pt with measurement, so the known error doesn't cover it."], "caution": "Some of these results are doubtful; see the notes after them.", "values": {"sites": {"Sr": {"Vzz_1e21_V_per_m2": -4.59, "asymmetry": 0.0, "isotope": "87Sr", "quadrupole_coupling_size_MHz": 33.8, "highest_NQR_line_MHz": 5.64}, "Mg": {"Vzz_1e21_V_per_m2": 0.95, "asymmetry": 0.0, "isotope": "25Mg", "quadrupole_coupling_size_MHz": 4.56, "highest_NQR_line_MHz": 1.37}, "Pt": {"Vzz_1e21_V_per_m2": 14.7, "asymmetry": 0.0, "Vzz_axis": "along c (towards a neighbouring Ga)"}, "Ga": {"Vzz_1e21_V_per_m2": 8.21, "asymmetry": 0.0, "isotope": "69Ga", "quadrupole_coupling_size_MHz": 33.9, "highest_NQR_line_MHz": 17.0}}}, "structure": {"cell": {"a": 4.379, "c": 7.288}, "sites": [["Sr", "1a", 0, 0, 0], ["Mg", "1b", 0, 0, 0.5], ["Pt", "2d", "1/3", "2/3", 0.3171], ["Ga", "2d", "1/3", "2/3", 0.6884]], "relaxed_in": "r²SCAN", "starting_structure": "a calculated one from the Alexandria database"}, "ground_state": {"method": "r²SCAN", "program": "dft", "energy_above_hull_meV_per_atom": 0, "magnetic_order": "none"}, "notes_on_the_results": {"notes": ["By Löwdin's projections in the DFT code, Pt's d orbitals hold 9.14 electrons, and dxy + dx²−y² − (dxz + dyz)/2 − dz² is −0.05, with z along the axis of Vzz. These counts move charge from anions to cations, so they compare only between sites with like neighbours, and to about 0.03 electron. A positive imbalance makes Vzz more positive, but uneven p orbitals, which aren't counted, often outweigh it.", "The gradient at Pt is what is left of large parts that cancel.", "At Sr, Mg and Ga, a coarser mesh of k-points may change the gradient by up to a quarter, or by 0.04 × 10²¹ V/m² where it is small."]}, "run_times": {"this_property": ["r²SCAN single point with electric field gradients (6 atoms, 3,600 k-points): 64 s on 4 vCPUs (Intel Xeon).", "r²SCAN single point with electric field gradients on a coarser k-mesh as a check (6 atoms, 1,944 k-points): 60 s on 4 vCPUs (Intel Xeon).", "r²SCAN single point (6 atoms, 847 k-points): 19 s on 4 vCPUs (AMD EPYC).", "Together these used 9.5 vCPU-minutes."]}}